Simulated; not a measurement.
{"series": "Guests making the same hops into vacancies of amorphous Ru₄₆W₂₈N₂₆, in which only the guest changes", "guest": "In", "host": "amorphous Ru₄₆W₂₈N₂₆", "what": "One In atom on a site of Ru or W, hopping into a vacancy of that site's element beside it. A real glass needn't diffuse by vacancies, which can close up, above all when it's warm.", "method": "Plane-wave PAW DFT in our DFT code, in neutral cells at the host's own lattice, with a Gaussian smearing of 0.1 eV and no vibrational terms. r²SCAN relaxed the atoms to about 0.025 eV/Å, and ran climbing-image elastic bands to 0.06, at the one k-point (¼, ¼, ¼) and without the program's default test that a top has only one unstable direction. Its energies are single points with a search for lower electronic states, on a shifted 2×2×2 mesh, with a smooth cutoff centred on 510 eV, and are extrapolated to no smearing. PBEsol and RPBE have the same structures, scaled to the host's volume in that functional, with no relaxation or search of their own, so a very low barrier can come out negative. They start from r²SCAN's state, or for a foreign guest from V to Ni afresh, with a moment on it.", "search": "The learned potential PET-MAD-S 1.6 tried 24 random vacancies, each with up to three of its nearest like atoms. 22 stayed open at both ends of a hop with a barrier, and each took its easiest such hop. r²SCAN ran 12 of them for the host's own atom, and these are among those that it confirmed. So they aren't a fair sample of all its sites, and probably favour that atom over a guest. A guest starts from that atom's band. The potential also relaxed three bowed paths for it, and r²SCAN ran the lowest that went another way, if that was about as low. Other neighbours' hops, and the vacancy's way back round the guest, weren't tried.", "definitions": "The substitution energy is that of exchanging a host atom for the guest, with both elements as reservoirs. It and the binding count from any lower state to which the host relaxed once its atom was put back (host_settled_by_eV). A vacancy's formation energy is against its own element too. The binding is positive where the guest makes the vacancy cheaper to form. The barrier is the path's top over its start. The activation over the host's own atom is the guest's barrier, less that atom's on the same hop and less the binding. An element's reference is its crystal, relaxed in each functional: body-centred tetragonal In; hexagonal close-packed Ru; body-centred cubic W. A rate is (kT/h) exp(−barrier/kT), with that prefactor assumed, for a guest that is already at the start. It ignores the hop back, and so is no rate of diffusion. Neighbours lie within 0.45 Å of the sum of the two covalent radii. Charges and volumes are Bader's, and are null where the program warned of unstable basins at or beside the guest, and for Be, whose charges proved erratic. Moments are Hirshfeld's, and in a host that is otherwise no magnet a small one on the cell alone may be an artefact. atoms_near lists those within 3.6 Å of the guest, by their x, y and z from it in Å. band is at the one k-point, and gives each image's distance of the guest from its start in Å, and its energy in eV. Of the other bands, an unfinished one was usually stopped as too high, so its top is no saddle, and one to no well ends under 0.05 eV below its top. band's_warnings are the program's own codes. estimated_change_at_a_relaxed_volume_eV comes from the pressures and the bulk modulus, and isn't included in any value.", "lab_check": "This sort of host hasn't been checked. In metallic glasses, changes between guests in the main method's mean activation over the host's own atom missed those in measured activation energies of diffusion by 105% of their size.", "known_errors": "Sites differ, and one guest's barriers in one host scatter by a median 60% of their mean. A missed path leaves a barrier too high. Twice as many bowed paths from another seed moved 48 barriers by a mean of 0.000 eV (0.0% of their mean size). Going from the one k-point to the mesh moved 1309 barriers of voids and vacancies by a mean of 0.05 eV (5% of their mean size), and a 3×3×3 mesh then moved 16 voids' barriers by a mean of 0.02 eV (1% of their mean size). VASP's r²SCAN, on the same structures, differed from 23 barriers by a mean of 0.005 eV (0.5% of their mean size). The test of a top's order left 13 voids' barriers unchanged, 12 of them in metallic glasses. Three more, in trial cells of nitrides, gave no comparison, as the repeat found a lower start. No larger cell was tried.", "the_host": {"cells": "3 periodic cells with no surface, chosen from four or five for a low energy and no strong Bragg peak, though so small a cell can be partly ordered or demixed. Learned potentials quenched them from the melt (NEP89, under 1 GPa, at about 9 and 30 K/ps; PET-MAD-S 1.6 at about 200 K/ps), with springs to keep hot anions from pairing. The learned PET-MAD-S 1.6 annealed each briefly and kept whichever of 400 or more local disturbances, swaps of unlike atoms among them, lowered it, and r²SCAN relaxed it to about zero stress. Such a glass can still settle further, and a deposited film can be more porous, less pure or crystalline.", "atoms_in_a_cell": {"N": 28, "Ru": 50, "W": 30}, "in_r²SCAN_without_spin": {"density_g_cm3": 13.04, "one_cell's_rough_bulk_modulus_GPa": 260, "states_at_the_Fermi_level_per_eV_and_atom": 0.58, "mean_Bader_charges_e": {"N": -1.32, "Ru": -0.07, "W": 1.34}}}, "over_the_hops": {"on_Ru_sites": {"substitution_energy_eV": {"count": 2, "mean": {"r²SCAN": 0.37, "PBEsol": 0.45, "RPBE": 0.58}, "r²SCAN's_range": [-0.42, 1.16], "r²SCAN's_standard_error": 0.79, "methods'_agreement_beyond_0.05_eV": {"on_each_member's_sign": {"agree": 2, "disagree": 0}, "on_each_pair's_order": {"agree": 1, "disagree": 0}}}, "binding_to_the_vacancy_eV": null, "barrier_eV": null, "activation_over_the_host's_own_atom_eV": null}, "on_W_sites": {"substitution_energy_eV": {"count": 2, "mean": {"r²SCAN": 1.26, "PBEsol": 1.59, "RPBE": 1.48}, "r²SCAN's_range": [1.11, 1.4], "r²SCAN's_standard_error": 0.15, "methods'_agreement_beyond_0.05_eV": {"on_each_member's_sign": {"agree": 2, "disagree": 0}, "on_each_pair's_order": {"agree": 1, "disagree": 0}}}, "binding_to_the_vacancy_eV": {"count": 1, "mean": {"PBEsol": -0.65, "RPBE": -0.46}, "methods'_agreement_beyond_0.05_eV": {"on_each_member's_sign": {"agree": 1, "disagree": 0}}}, "barrier_eV": {"count": 2, "mean": {"RPBE": 1.68}, "r²SCAN's_range": [2.17], "r²SCAN's_standard_error": 0.44, "methods'_agreement_beyond_0.05_eV": {"on_each_member's_sign": {"agree": 2, "disagree": 0}, "on_each_pair's_order": {"agree": 1, "disagree": 0}}}, "activation_over_the_host's_own_atom_eV": {"count": 1, "mean": {"r²SCAN": 0.41, "PBEsol": 0.49, "RPBE": 0.38}, "methods'_agreement_beyond_0.05_eV": {"on_each_member's_sign": {"agree": 1, "disagree": 0}}}}}, "hops": [{"hop": 1, "cell": 1, "between_sites_of": "W", "no_binding": "The guest's places with and without the vacancy are 1.7 Å apart, so the difference between two sites might count as binding.", "doubts": ["Some of these results are doubtful; see the notes after them."], "barrier_eV": {"r²SCAN": 2.17, "PBEsol": 2.1, "RPBE": 2.05}, "end_over_start_eV": {"r²SCAN": 2.15, "PBEsol": 2.1, "RPBE": 2.13}, "substitution_energy_eV": {"r²SCAN": 1.11, "PBEsol": 1.51, "RPBE": 1.37}, "barrier_of_the_host's_own_atom_eV": {"r²SCAN": 1.16, "PBEsol": 1.02, "RPBE": 1.23}, "vacancy's_formation_energy_with_no_guest_eV": {"PBEsol": 1.94, "RPBE": 1.07}, "log10_of_the_hop's_rate_per_s": {"100 °C": {"r²SCAN": -16.4, "PBEsol": -15.5, "RPBE": -14.8, "spread": 1.6}, "400 °C": {"r²SCAN": -3.1, "PBEsol": -2.6, "RPBE": -2.2, "spread": 0.9}}, "in_r²SCAN": {"with_no_vacancy": {"distance_from_the_site_Å": 0.9, "neighbours": {"N": {"count": 2, "shortest_Å": 2.18, "mean_Å": 2.37}, "Ru": {"count": 8, "shortest_Å": 2.65, "mean_Å": 2.92}, "W": {"count": 1, "shortest_Å": 2.91, "mean_Å": 2.91}}, "charge_e": 0.82, "volume_Å³": 15.7, "moment_μB": 0.0}, "at_the_start": {"neighbours": {"N": {"count": 1, "shortest_Å": 2.15, "mean_Å": 2.15}, "Ru": {"count": 6, "shortest_Å": 2.67, "mean_Å": 2.91}, "W": {"count": 3, "shortest_Å": 2.91, "mean_Å": 3.06}}, "charge_e": 0.78, "volume_Å³": 18.8, "moment_μB": 0.0}, "at_the_top": {"neighbours": {"N": {"count": 3, "shortest_Å": 2.06, "mean_Å": 2.23}, "Ru": {"count": 2, "shortest_Å": 2.76, "mean_Å": 2.94}, "W": {"count": 4, "shortest_Å": 2.84, "mean_Å": 3.1}}, "charge_e": 1.25, "volume_Å³": 15.8, "moment_μB": 0.0}, "moving_most_across_the_top": "the guest", "at_the_end": {"neighbours": {"N": {"count": 3, "shortest_Å": 2.1, "mean_Å": 2.18}, "Ru": {"count": 2, "shortest_Å": 2.88, "mean_Å": 2.99}, "W": {"count": 5, "shortest_Å": 2.95, "mean_Å": 3.19}}, "charge_e": 1.36, "volume_Å³": 15.4, "moment_μB": 0.0}, "jump_Å": 1.87, "neighbours_left_behind": 6, "other_atoms_that_moved_over_1_Å": ["N 1.6"], "band": [[0.0, 0.0], [0.3, -0.04], [0.3, 0.13], [0.4, 0.48], [0.6, 0.64], [0.7, 1.33], [0.2, 1.38], [0.9, 1.63], [1.3, 1.88], [1.6, 2.22], [1.9, 2.21]], "band's_warnings": ["neb_end_point"], "other_bands'_tops_eV": ["2.22 (to no well)"], "moved_with_spin": false, "rise_in_the_cell's_pressure_from_start_to_top_GPa": -0.29, "estimated_change_at_a_relaxed_volume_eV": {"barrier": 0.01}}, "notes_on_the_results": {"doubts": ["The end lies under 0.05 eV below the top, on the band or in the single points, so the guest may fall straight back.", "At the start, a host atom lies over 1 Å from its place in the hop of the host's own atom."]}}, {"hop": 2, "cell": 1, "between_sites_of": "W", "barrier_eV": {"PBEsol": 1.41, "RPBE": 1.32}, "end_over_start_eV": {"PBEsol": -0.29, "RPBE": -0.25}, "substitution_energy_eV": {"r²SCAN": 1.4, "PBEsol": 1.68, "RPBE": 1.59}, "binding_to_the_vacancy_eV": {"PBEsol": -0.65, "RPBE": -0.46}, "activation_over_the_host's_own_atom_eV": {"r²SCAN": 0.41, "PBEsol": 0.49, "RPBE": 0.38}, "barrier_of_the_host's_own_atom_eV": {"r²SCAN": 1.44, "RPBE": 1.39}, "log10_of_the_hop's_rate_per_s": {"100 °C": {"r²SCAN": -4.4, "PBEsol": -6.1, "RPBE": -4.9, "spread": 1.7}, "400 °C": {"r²SCAN": 3.5, "PBEsol": 2.6, "RPBE": 3.3, "spread": 0.9}}, "in_r²SCAN": {"with_no_vacancy": {"distance_from_the_site_Å": 0.4, "neighbours": {"N": {"count": 2, "shortest_Å": 2.29, "mean_Å": 2.35}, "Ru": {"count": 8, "shortest_Å": 2.67, "mean_Å": 2.87}, "W": {"count": 5, "shortest_Å": 3.01, "mean_Å": 3.18}}, "charge_e": 0.96, "volume_Å³": 13.3, "moment_μB": 0.0}, "at_the_start": {"neighbours": {"N": {"count": 2, "shortest_Å": 2.15, "mean_Å": 2.26}, "Ru": {"count": 8, "shortest_Å": 2.74, "mean_Å": 2.93}, "W": {"count": 3, "shortest_Å": 3.02, "mean_Å": 3.1}}, "charge_e": 1.09, "volume_Å³": 13.6, "moment_μB": 0.0, "atoms_near": "N 1.49 -1.36 -0.73; N -1.07 0.27 -2.09; N 1.51 1.74 -1.40; Ru -1.05 0.58 2.47; Ru 0.08 2.78 -0.31; Ru -1.67 -1.78 1.42; Ru -2.17 -1.40 -1.21; Ru 2.39 1.53 0.28; Ru 1.57 -0.03 2.55; W -2.04 1.80 -1.32; W 2.48 -1.62 0.81; Ru -3.08 0.30 0.67; Ru 0.45 -3.12 -0.47; W 0.78 2.29 2.12; N -0.78 -2.61 -2.01"}, "at_the_top": {"neighbours": {"N": {"count": 3, "shortest_Å": 2.0, "mean_Å": 2.08}, "Ru": {"count": 3, "shortest_Å": 2.73, "mean_Å": 2.92}, "W": {"count": 3, "shortest_Å": 3.12, "mean_Å": 3.28}}, "charge_e": 1.45, "volume_Å³": 14.6, "moment_μB": 0.0}, "moving_most_across_the_top": "the guest", "at_the_end": {"neighbours": {"N": {"count": 4, "shortest_Å": 2.09, "mean_Å": 2.2}, "Ru": {"count": 4, "shortest_Å": 2.72, "mean_Å": 3.03}, "W": {"count": 2, "shortest_Å": 2.97, "mean_Å": 3.19}}, "charge_e": 1.47, "volume_Å³": 13.3, "moment_μB": 0.0}, "jump_Å": 2.59, "neighbours_left_behind": 11, "other_atoms_that_moved_over_1_Å": [], "band": [[0.0, 0.0], [0.1, 0.04], [0.3, 0.16], [0.7, 0.64], [0.9, 0.98], [1.3, 1.19], [1.6, 1.04], [2.0, 0.44], [2.3, -0.2], [2.5, -0.47], [2.6, -0.55]], "moved_with_spin": false, "rise_in_the_cell's_pressure_from_start_to_top_GPa": 0.94, "estimated_change_at_a_relaxed_volume_eV": {"barrier": -0.04}}}, {"hop": 3, "cell": 2, "between_sites_of": "Ru", "no_barrier": "From both sites the guest relaxed to within 1 Å of one place, so it makes no hop between them.", "no_binding": "The guest's places with and without the vacancy are 1.6 Å apart, so the difference between two sites might count as binding.", "doubts": ["At the start, the guest lies over 1 Å from its place in the hop of the host's own atom."], "substitution_energy_eV": {"r²SCAN": 1.16, "PBEsol": 1.31, "RPBE": 1.33}, "barrier_of_the_host's_own_atom_eV": {"r²SCAN": 1.18, "PBEsol": 1.12, "RPBE": 1.26}, "vacancy's_formation_energy_with_no_guest_eV": {"r²SCAN": 0.17, "PBEsol": 0.48, "RPBE": 0.08}, "in_r²SCAN": {"with_no_vacancy": {"distance_from_the_site_Å": 0.1, "neighbours": {"N": {"count": 1, "shortest_Å": 2.22, "mean_Å": 2.22}, "Ru": {"count": 7, "shortest_Å": 2.6, "mean_Å": 2.76}, "W": {"count": 3, "shortest_Å": 2.81, "mean_Å": 2.89}}, "charge_e": 0.65, "volume_Å³": 14.0, "moment_μB": 0.0}, "at_the_start": {"neighbours": {"N": {"count": 1, "shortest_Å": 2.19, "mean_Å": 2.19}, "Ru": {"count": 5, "shortest_Å": 2.65, "mean_Å": 2.83}, "W": {"count": 4, "shortest_Å": 3.12, "mean_Å": 3.21}}, "charge_e": 0.83, "volume_Å³": 15.9, "moment_μB": 0.0, "atoms_near": "N -2.09 -0.38 0.51; Ru 2.00 -1.14 1.31; Ru 2.51 0.60 -0.83; N -1.27 -0.85 -2.24; Ru -2.03 1.79 0.28; Ru 0.98 -2.62 -0.66; W 0.54 3.00 -0.68; W 1.90 1.43 2.08; Ru -0.09 -2.59 1.83; W -2.93 -0.04 -1.26; N 1.98 -0.12 -2.59; N 2.33 2.32 0.28; W 0.45 -1.42 -3.02; Ru 0.96 1.60 -2.92; Ru -0.28 3.03 1.84"}}}, {"hop": 4, "cell": 3, "between_sites_of": "Ru", "no_barrier": "The guest hardly rests at its start, as its path rises by under 0.05 eV, on the band or in the single points.", "no_binding": "The pair falls from its start with hardly any barrier, so that is no resting place.", "doubts": ["Some of these results are doubtful; see the notes after them."], "substitution_energy_eV": {"r²SCAN": -0.42, "PBEsol": -0.41, "RPBE": -0.18}, "barrier_of_the_host's_own_atom_eV": {"r²SCAN": 0.61, "PBEsol": 0.64, "RPBE": 0.46}, "host_settled_by_eV": {"r²SCAN": 0.37}, "in_r²SCAN": {"with_no_vacancy": {"distance_from_the_site_Å": 0.3, "neighbours": {"N": {"count": 1, "shortest_Å": 2.52, "mean_Å": 2.52}, "Ru": {"count": 5, "shortest_Å": 2.63, "mean_Å": 2.75}, "W": {"count": 5, "shortest_Å": 2.86, "mean_Å": 3.07}}, "charge_e": 0.53, "volume_Å³": 15.8, "moment_μB": 0.0}, "at_the_start": {"neighbours": {"N": {"count": 2, "shortest_Å": 2.43, "mean_Å": 2.43}, "Ru": {"count": 4, "shortest_Å": 2.6, "mean_Å": 2.77}, "W": {"count": 5, "shortest_Å": 2.86, "mean_Å": 3.03}}, "charge_e": 0.67, "volume_Å³": 15.7, "moment_μB": 0.0}}, "notes_on_the_results": {"doubts": ["The host settled by 0.4 eV around this guest, so its cell is no longer quite the one that other guests met."]}}], "run_times": ["r²SCAN relaxations and elastic bands in our DFT code, for a hop into a vacancy, 3 runs (107 atoms): 35 to 79 s each on one H200.", "searches for lower electronic states, and single points in r²SCAN, PBEsol and RPBE, in our DFT code, 6 runs (107 to 108 atoms): 39 to 167 s each on one H200.", "a search for paths on the learned potential PET-MAD-S 1.6, 4 runs (107 atoms): 41 to 627 s each on 4 vCPUs (AMD EPYC, Intel Xeon).", "r²SCAN relaxations and elastic bands in our DFT code, for a hop into a vacancy, 5 runs (107 atoms): 25 to 164 s each on one H100.", "searches for lower electronic states, and single points in r²SCAN, PBEsol and RPBE, in our DFT code, 10 runs (107 to 108 atoms): 38 to 126 s each on one H100.", "r²SCAN relaxations in our DFT code, of a guest on the host's site, 4 runs (108 atoms): 204 to 545 s each on 8 vCPUs (AMD EPYC 9755, Intel Xeon 6975P-C).", "r²SCAN relaxation of an element's crystal in our DFT code, 3 runs (1 to 2 atoms): 9 to 19 s each on 8 vCPUs (AMD EPYC).", "PBEsol relaxation of an element's crystal in our DFT code, 3 runs (1 to 2 atoms): 7 to 16 s each on 8 vCPUs (AMD EPYC).", "RPBE relaxation of an element's crystal in our DFT code, 3 runs (1 to 2 atoms): 8 to 20 s each on 8 vCPUs (AMD EPYC)."]}